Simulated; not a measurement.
{"formula": "Rb2NaVS4", "space_group": "Fddd", "property": "band gap", "method": {"name": "HSE06, without phonons or spin–orbit coupling, but for the values that name the coupling", "program": "dft", "known_error": "We have no test on such crystals, and in our tests on other compounds of early transition metals HSE06 was usually wider than the measured gap, mostly an edge of absorption, by 0.4 to 1.0 eV."}, "values": {"band_gap_eV": 2.72, "gap_type": "direct", "valence_top_at": "Γ", "conduction_bottom_at": "Γ", "least_direct_gap_eV": 2.72, "band_gap_with_spin_orbit_eV": 2.72}, "structure": {"origin_choice": 2, "cell": {"a": 6.469, "b": 13.114, "c": 22.461}, "sites": [["Rb", "16g", 0.125, 0.125, 0.4437], ["Na", "8a", 0.125, 0.125, 0.125], ["V", "8b", 0.125, 0.125, 0.625], ["S", "32h", 0.063, 0.2782, 0.9305]], "relaxed_in": "r²SCAN+rVV10", "starting_structure": "a calculated one, made by putting other elements into a structure from the Materials Project or the Crystallography Open Database and relaxing it with the learned potential PET-OMat"}, "ground_state": {"method": "r²SCAN+rVV10", "program": "dft", "energy_above_hull_meV_per_atom": 45, "band_gap_eV": 1.91, "magnetic_order": "none"}, "notes_on_the_results": {"notes": ["Spin–orbit coupling doesn't change the gap in r²SCAN on this structure, and so is taken not to change HSE06's."]}, "run_times": {"this_property": ["HSE06 single point (16 atoms, 24 k-points): 17 s on 16 vCPUs (Intel Xeon).", "r²SCAN single point, 2 runs (16 atoms): 13 s (20 k-points) and 24 s (96 k-points) on 4 vCPUs (Intel Xeon).", "r²SCAN single point with band energies (16 atoms, 20 k-points, bands at 47 k-points): 10 s on 16 vCPUs (Intel Xeon).", "r²SCAN single point with band energies (16 atoms, 20 k-points, bands at 5 k-points): 13 s on 4 vCPUs (Intel Xeon).", "r²SCAN+SOC single point with band energies (16 atoms, 20 k-points, with a search for the band edges over many further k-points): 26 s on 16 vCPUs (Intel Xeon).", "Together these used 17 vCPU-minutes.", "Of these, the runs added for a study of the band edges with spin–orbit coupling (methods run: r²SCAN, r²SCAN+SOC) used 13 vCPU-minutes.", "A calculation may also rest on runs that weren't added for it."]}}